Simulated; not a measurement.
{"formula": "KMnPuCl6", "space_group": "P-31c", "property": "magnetic ground state among collinear orders", "method": {"name": "r²SCAN+U (U = 1.7 eV on Mn and 1 eV on Pu)", "program": "dft", "known_error": "On oxides and halides with a U in our tests, it told rightly whether a magnet has a net moment or is an antiferromagnet in 158 of 184, missed measured ordered moments by 0.3 μB on average, and gave an order to 10 of 11 that really have none."}, "notes": ["The moments are spins alone, and a site's is that within a sphere whose radius is about 0.4 of its atom's shortest bond.", "The values with spin–orbit coupling rest on a further run, with no atom moved and the spins started along c. All the others leave it out. A small change in an actinide's spin doesn't show that the coupling matters little.", "The moments on plutonium are the spins alone, without the orbital moment, which opposes the spin and is usually as large or larger. The real moments on plutonium, and their order, may be quite different, or they may vanish. With five 5f electrons plutonium's real moment is about 1 μB at most, and with six it is zero, so a larger spin here doesn't mean a larger real moment.", "In our tests on five chlorides and bromides, the gap in r²SCAN with a U was up to 1.5 eV too narrow.", "With spin–orbit coupling a gap in r²SCAN+U is usually too narrow, so it needn't be nearer the real one than the gap without."], "caution": "Some of these results are doubtful; see the notes after them.", "values": {"magnetic_order": "antiferromagnetic", "kind_of_order_is_decided_in_this_method": true, "net_moment_μB_per_formula_unit": 0.0, "site_moments_μB": {"Mn": [4.51, -4.51], "Pu": [4.72, -4.72], "Cl": [0.04, -0.04]}, "with_spin_orbit": {"sizes_of_spin_moments_μB": {"Mn": 4.51, "Pu": 4.56}}, "without_it_on_the_same_k_points": {"sizes_of_spin_moments_μB": {"Mn": 4.51, "Pu": 4.72}}, "list_of_orders": [{"order": "the ground state's order (spins opposed in all of the Mn–Pu pairs at 3.99 Å and none at 6.70 Å)", "energy_meV_per_magnetic_atom": -4.3}, {"order": "spins opposed in all of the Mn–Pu pairs at 3.99 Å and half at 6.70 Å", "energy_meV_per_magnetic_atom": -4.3}, {"order": "Mn opposed to Pu (spins opposed in all of the Mn–Pu pairs at 3.99 Å and all at 6.70 Å)", "energy_meV_per_magnetic_atom": -4.3}, {"order": "spins opposed in 2/3 of the Mn–Pu pairs at 3.99 Å and all at 6.70 Å", "energy_meV_per_magnetic_atom": -3.0}, {"order": "parallel spins", "energy_meV_per_magnetic_atom": 0}]}, "structure": {"cell": {"a": 6.896, "c": 13.424}, "sites": [["K", "2b", 0, 0, 0], ["Mn", "2c", "1/3", "2/3", 0.25], ["Pu", "2d", "2/3", "1/3", 0.25], ["Cl", "12i", 0.02, 0.3759, 0.1398]], "relaxed_in": "r²SCAN+U (U = 1.7 eV on Mn and 1 eV on Pu)", "starting_structure": "a calculated one from the Alexandria database"}, "ground_state": {"method": "r²SCAN+U", "program": "dft", "energy_above_hull_meV_per_atom": 23}, "notes_on_the_results": {"notes": ["By their coarse meshes of k-points, the list's energies can be several meV off.", "Spins are opposed in all of the Mn–Pu pairs at 3.98 Å. The spins form alternating (100) layers, 2.0 to 4.0 Å apart.", "This is the lowest state found from 19 collinear starts. The list's distances and energies, per Mn or Pu atom, are from rougher runs with fewer k-points, on the structure relaxed from parallel spins. With the two compared states relaxed and with the full k-points, this state lies 4.5 meV per Mn or Pu atom below parallel spins. The list leaves out further states, from −2.9 up.", "An order of the f orbitals strains the crystal by up to 0.2% and shifts atoms by up to 0.02 Å, which is averaged out in the structure that is given.", "The electrons with a U may settle in several states, and this is the lowest that a search found in this cell. The orbitals with a U have less symmetry than the starting structure, and the atoms were free to follow. A run that starts from free atoms' orbitals, with high parallel spins, ends instead in a metal. That lies 56 meV per atom above the lowest state that a search of the orbitals finds, with both on a starting guess that a learned potential had relaxed and DFT hadn't."]}}